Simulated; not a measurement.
{"formula": "LaInO3", "space_group": "Pnma", "property": "the gap and the moments in a hybrid functional", "method": {"name": "a hybrid functional, starting from the crystal as relaxed in r²SCAN", "program": "dft", "settings": {"hybrid": "r2SCANh"}, "run_in": "r²SCANh", "as_run": ["The DFT code calculated the crystal as relaxed in r²SCAN, with no atom moved, in r²SCANh, which has 10% exact exchange at every range, with the rest of exchange and correlation from r²SCAN."], "in_general": "Bands and any moments are made self-consistent in the hybrid from the ground state's magnetic order, with atoms held and without spin–orbit coupling. The less a crystal screens, the more exact exchange it needs. In our tests against 125 nonmagnetic solids' measured gaps, HSE06 was mostly nearer where PBE0 gave under 5 eV, which averaged 0.5 too wide. PBE0 was nearer above. Beyond 6.5 eV both fell short. The DFT code gives the levels and the moments, and our own scripts find the band edges among them."}, "notes": ["The DFT code calculated the crystal as relaxed in r²SCAN, with no atom moved, in r²SCANh, which has 10% exact exchange at every range, with the rest of exchange and correlation from r²SCAN."], "values": {"band_gap_by_r²SCANh_in_eV": 4.27}, "structure": {"cell": {"a": 5.95, "b": 8.251, "c": 5.735}, "sites": [["La", "4c", 0.0533, 0.25, 0.4845], ["In", "4a", 0, 0, 0], ["O", "4c", 0.4552, 0.25, 0.6129], ["O", "8d", 0.1983, 0.5597, 0.696]], "relaxed_in": "r²SCAN", "starting_structure": "a measured one from the Crystallography Open Database"}, "notes_on_the_results": {"notes": ["Band gap (r²SCANh): 4.27 eV, direct, at Γ. r²SCAN's own gap is 3.50 eV, and direct."]}, "run_times": {"this_calculation": ["r²SCANh single point with band energies (20 atoms, 24 k-points, bands at 5 k-points): 33 s on 16 vCPUs (AMD EPYC)."]}}